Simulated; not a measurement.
{"formula": "C15H11Cl2N3O2S", "space_group": "P-1", "property": "orbital make-up of the electronic states", "method": {"name": "r²SCAN+rVV10, with Löwdin's projections of the states", "program": "our DFT code", "known_error": "In our tests on 61 crystals, our DFT code and VASP agreed within 0.05 eV on a centre and 1 point on a share nine times in ten, but another choice of orbitals often changes a share by 10 to 60% of itself, and typically moves a centre by 0.1 eV, or by 0.3 for an early metal's d and 0.7 for a metal's p."}, "notes": ["Our DFT code projects the states on free atoms' orbitals, made orthogonal by Löwdin's method, and our own script averages over energy, so counts and shares are approximate.", "A shell's centre is the mean energy of the middle 80% of its filled states, over all its element's atoms, and its marks are the means around their 10% and 90% points. Its count includes its share of the bonds, so a formally empty shell has one too.", "Energies are from the valence-band top, and states are counted down to −12 eV. A shell may have gaps between its marks, so its centre is a mean and needn't be a level. Weight in a distant band can pull a mark far out, and the centre too.", "The shares of the highest filled and the lowest empty state are means over any states that are degenerate with them. Those within 0.3 eV can differ, since a flatter band nearby can outweigh that state.", "The rest of the states lies in shells that aren't named, such as most elements' outer s, or in no orbital, as between the atoms.", "The remaining notes are on the crystal's structure and ground state.", "In a crystal of molecules, the gap in r²SCAN+rVV10 was typically 35 to 45% narrower than by G₀W₀ in our tests."], "caution": "Some of these results are doubtful; see the notes after them.", "structure": {"cell": {"a": 7.451, "b": 10.027, "c": 11.795, "alpha": 111.1, "beta": 104.8, "gamma": 95.5}, "sites": [["C", "2i", 0.0084, 0.2749, 0.3057], ["C", "2i", 0.0206, 0.829, 0.9204], ["C", "2i", 0.084, 0.6593, 0.3177], ["C", "2i", 0.0958, 0.8112, 0.8209], ["C", "2i", 0.1667, 0.2366, 0.1076], ["C", "2i", 0.1925, 0.505, 0.865], ["C", "2i", 0.1961, 0.3389, 0.3329], ["C", "2i", 0.27, 0.7518, 0.3417], ["C", "2i", 0.2787, 0.8694, 0.3053], ["C", "2i", 0.2767, 0.3193, 0.2347], ["C", "2i", 0.3822, 0.0833, 0.6233], ["C", "2i", 0.3879, 0.1968, 0.5819], ["C", "2i", 0.4388, 0.7221, 0.4022], ["C", "2i", 0.4508, 0.9525, 0.3225], ["C", "2i", 0.479, 0.3868, 0.2709], ["H", "2i", 0.0552, 0.71, 0.6187], ["H", "2i", 0.0599, 0.5814, 0.1259], ["H", "2i", 0.1067, 0.8954, 0.018], ["H", "2i", 0.214, 0.4634, 0.6865], ["H", "2i", 0.2275, 0.2188, 0.0303], ["H", "2i", 0.281, 0.4064, 0.4309], ["H", "2i", 0.2473, 0.019, 0.6104], ["H", "2i", 0.2569, 0.2205, 0.5353], ["H", "2i", 0.4325, 0.637, 0.4383], ["H", "2i", 0.4535, 0.0454, 0.2962], ["H", "2i", 0.4415, 0.4311, 0.1059], ["O", "2i", 0.0228, 0.6553, 0.4036], ["O", "2i", 0.4053, 0.5842, 0.624], ["N", "2i", 0.0102, 0.4215, 0.8103], ["N", "2i", 0.2841, 0.5083, 0.783], ["N", "2i", 0.4663, 0.5837, 0.8212], ["S", "2i", 0.2865, 0.5933, 0.0246], ["Cl", "2i", 0.0698, 0.9211, 0.2474], ["Cl", "2i", 0.3243, 0.9055, 0.8573]], "relaxed_in": "r²SCAN+rVV10", "starting_structure": "a measured one from the Crystallography Open Database"}, "values": {"filled_shells": {"C 2p": {"electrons_per_atom": 2.6, "centre_eV": -5.1, "lower_mark_eV": -9.7, "upper_mark_eV": -1.2}, "H 1s": {"electrons_per_atom": 0.6, "centre_eV": -6.45, "lower_mark_eV": -10.5, "upper_mark_eV": -3.4}, "O 2p": {"electrons_per_atom": 4.6, "centre_eV": -3.61, "lower_mark_eV": -7.1, "upper_mark_eV": -1.1}, "N 2p": {"electrons_per_atom": 3.4, "centre_eV": -6.39, "lower_mark_eV": -10.9, "upper_mark_eV": -0.9}, "S 3p": {"electrons_per_atom": 4.4, "centre_eV": -1.48, "lower_mark_eV": -5.0, "upper_mark_eV": -0.2}, "Cl 3p": {"electrons_per_atom": 5.1, "centre_eV": -3.38, "lower_mark_eV": -6.7, "upper_mark_eV": -1.5}}, "shares_within_0.3_eV_of_the_valence_band_top_percent": {"S 3p": 48, "N 2p": 32, "C 2p": 10, "O 2p": 6, "Cl 3p": 1, "the rest": 2}, "shares_within_0.3_eV_of_the_conduction_band_bottom_percent": {"C 2p": 63, "O 2p": 15, "S 3p": 8, "N 2p": 6, "Cl 3p": 1, "H 1s": 1, "the rest": 5}, "shares_of_the_highest_filled_state_percent": {"S 3p": 39, "N 2p": 37, "C 2p": 13, "O 2p": 7, "Cl 3p": 2, "the rest": 2}, "shares_of_the_lowest_empty_state_percent": {"C 2p": 63, "O 2p": 13, "S 3p": 10, "N 2p": 6, "Cl 3p": 1, "H 1s": 1, "the rest": 6}}, "ground_state": {"method": "r²SCAN+rVV10", "program": "our DFT code", "energy_above_hull_meV_per_atom": 304, "magnetic_order": "none"}, "notes_on_the_results": {"notes": ["What a shell has below the lowest energy that is counted, as in the 2s bands of N, O and F, is left out, so its count can be short. That limit may run through a band here, so the marks and centres of H 1s and N 2p may depend on it.", "The remaining notes are on the crystal's structure and ground state.", "Its volume ends 5% smaller than in the measured structure from which it began. The calculation leaves out thermal and zero-point expansion."]}, "run_times": {"this_property": ["Our DFT code, r²SCAN+rVV10 single point with density of states (68 atoms, 36 k-points, 288-point k-mesh for the density of states): 4.8 min on 16 vCPUs (Intel Xeon)."]}}